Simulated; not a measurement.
{"formula": "LaRhAg", "space_group": "Cmcm", "property": "relaxed structure and formation energy", "method": {"name": "r²SCAN", "program": "dft", "known_error": "On alloys and other crystals with few anions or none in our tests, it missed measured formation enthalpies by 0.05 eV per atom and volumes by 1.5% on average. Its competing phases and elements may have used any of our builds. Put on one zero, their energies agreed within 0.13 meV per atom in nine of ten, but about one magnetic run in fifty ended in another state."}, "notes": ["A learned potential took the relaxation's first steps, and DFT finished it. No distortion of lower symmetry was looked for, except any that an order of spins or orbitals brings, so the crystal may be unstable against one.", "The hull is built from a list of measured and predicted phases of these elements, in the same method. Most of those were relaxed by a learned potential and then loosely by DFT, which in a few left the potential's cell as it was.", "In our tests the cohesive energies of 22 transition metals missed by 0.4 eV per atom on average, and a compound carries its elements' errors in proportion.", "The states at the Fermi level are averaged over about 0.1 eV.", "The formation energy is relative to double hcp La, fcc Rh and fcc Ag.", "Our list of phases has no other structure of this formula, so none was compared."], "structure": {"cell": {"a": 3.845, "b": 17.744, "c": 3.929}, "sites": [["La", "4c", 0, 0.099, 0.25], ["Rh", "4c", 0, 0.4462, 0.25], ["Ag", "4c", 0, 0.2842, 0.25]], "relaxed_in": "r²SCAN", "before_relaxation": {"source": "a calculated one from the Alexandria database", "space_group": "Cmcm", "cell": {"a": 3.857, "b": 17.879, "c": 3.956}, "sites": [["La", "4c", 0, 0.0996, 0.25], ["Rh", "4c", 0, 0.4468, 0.25], ["Ag", "4c", 0, 0.2849, 0.25]]}}, "values": {"formation_energy_eV_per_atom": -0.495, "energy_above_hull_meV_per_atom": 57, "cohesive_energy_eV_per_atom": 4.58, "band_gap_eV": 0.0, "states_at_fermi_level_per_eV_per_atom": 0.52, "unenhanced_sommerfeld_coefficient_mJ_per_K2_per_mol_of_atoms": 1.22, "density_g_per_cm3": 8.66, "volume_Å3_per_atom": 22.34, "magnetic_order": "none", "dimensions_of_bonding": 3, "is_polar": false, "nearest_neighbours_Å": {"Rh–Rh": 2.74, "La–Rh": 2.86, "Rh–Ag": 2.87}, "neighbours": {"La": "6 Rh (4 at 2.86 and 2 at 3.32 Å), 5 Ag (1 at 3.29 and 4 at 3.44 Å) and 6 La (2 at 3.85, 2 at 3.93 and 2 at 4.03 Å)", "Rh": "2 Rh at 2.74 Å, 6 La (4 at 2.86 and 2 at 3.32 Å) and 1 Ag at 2.87 Å", "Ag": "1 Rh at 2.87 Å, 4 Ag at 3.00 Å and 5 La (1 at 3.29 and 4 at 3.44 Å)"}, "lowest_mixture_of_other_formulas": [{"formula": "La14Ag51", "space_group": "P-6", "share_of_atoms": 0.425, "formation_energy_eV_per_atom": -0.253, "structure_is_from": "the Materials Project"}, {"formula": "LaRh", "space_group": "P6_3/mmc", "share_of_atoms": 0.301, "formation_energy_eV_per_atom": -0.812, "structure_is_from": "Alexandria"}, {"formula": "LaRh2", "space_group": "Fd-3m", "share_of_atoms": 0.275, "formation_energy_eV_per_atom": -0.731, "structure_is_from": "the Materials Project"}], "energy_above_that_mixture_meV_per_atom": 57}, "notes_on_the_results": {"notes": ["No lower state came from starting with parallel or opposed spins."]}, "run_times": {"relaxation_and_ground_state": ["The learned potential PET-MAD, first guess at the structure, which DFT may not use (6 atoms): 12 s on 4 vCPUs (AMD EPYC).", "r²SCAN single point, 9 runs: from 7 s (6 atoms, 240 k-points, light settings) to 31 s (12 atoms, 120 k-points, spin-polarised, light settings) on 4 vCPUs (AMD EPYC), summing to 2.4 min.", "r²SCAN single point, 3 runs (12 atoms, 120 k-points, spin-polarised, light settings): 11 to 15 s each on 16 vCPUs (AMD EPYC), summing to 38 s.", "r²SCAN relaxation (6 atoms, 320 k-points, 6 steps): 29 s on 4 vCPUs (AMD EPYC).", "r²SCAN single point with band energies (6 atoms, 360 k-points, bands at 292 k-points): 10 s on 16 vCPUs (AMD EPYC).", "Together these used 25 vCPU-minutes."]}}